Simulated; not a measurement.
{"formula": "Hf3Sn", "space_group": "I4/mmm", "property": "optical response and colour of a metal", "method": {"name": "r²SCAN", "program": "dft", "known_error": "In our tests on 21 metals, its reflectance near 633 nm missed the measured one by 4 percentage points in the median, but by 19 to 28 in copper, TiN and AuAl₂, and in an earlier test by 38 in VN."}, "notes": ["The spectrum is that of independent particles, without local fields or spin–orbit coupling. The free electrons' damping isn't calculated, but taken as 0.1 eV. The transitions between bands are smeared by 0.1 eV, and their lifetimes, which would smooth peaks and dips, are left out.", "A reflectance is a flat surface's at normal incidence, and the colour is that of its mirror reflection in daylight. They and ε are means over polarisations. The film is free-standing and has that mean ε, and the sunlight is AM1.5G. The sphere is far smaller than the wavelength, and a value for a range is a mean over photon energy. The dip is the lowest clear local minimum from 390 to 750 nm, and its place is only rough.", "The lowest plasmon is taken as the first energy at which ε₁ rises through zero with an ε₂ under 2, or under 5 if that zero is sharp. The strongest peak of energy loss can lie far higher. Over 8 eV ε₁ often grazes zero, so the plasmon can be many eV wide, and another zero could have counted. Its energy hasn't been tested against measurement."], "structure": {"cell": {"a": 4.302, "c": 9.406}, "sites": [["Hf", "2a", 0, 0, 0], ["Hf", "4d", 0, 0.5, 0.25], ["Sn", "2b", 0, 0, 0.5]], "relaxed_in": "r²SCAN", "starting_structure": "a calculated one from the Materials Project"}, "values": {"unscreened_plasma_energy_of_free_electrons_eV": 3.86, "least_unscreened_plasma_energy_over_polarisations_eV": 3.35, "polarisation_of_plasmon_and_onset": "across c", "lowest_plasmon_eV": 16.7, "interband_onset_eV": null, "reflectance_percent": {"450 nm": 52, "550 nm": 47, "633 nm": 50, "650 nm": 50}, "permittivity_at_633_nm": {"ε1": 2.0, "ε2": 18}, "dip_in_reflectance": {"wavelength_nm": 550, "reflectance_percent": 47}, "interband_ε2": {"0.5 eV": 44, "0.75 eV": 57, "1 eV": 42, "1.25 eV": 30, "1.5 eV": 24, "2 eV": 17, "3 eV": 15, "5 eV": 9.1}, "colour_CIELAB": {"L*": 75, "a*": 1, "b*": -3, "C*": 3}, "sunlight_absorbed_by_an_opaque_piece_percent": 43, "daylight_through_a_10_nm_film_percent": 25, "width_of_hyperbolic_range_eV": 0.0, "absorption_of_a_small_sphere_in_water_um2_per_um3": {"400 to 700 nm": 14, "700 to 1350 nm": 5.4}, "mean_interband_ε2_from_800_to_2500_nm": 40}, "ground_state": {"method": "r²SCAN", "program": "dft", "energy_above_hull_meV_per_atom": 14, "magnetic_order": "none"}, "notes_on_the_results": {"notes": ["The free electrons' plasma energy is 3.86 eV (4.1 across c and 3.4 along c). The plasmon is given for light polarised across c, where the crystal conducts best. That polarisation's ε₁ first rises through zero at 0.60 eV, but with an ε₂ of 60 that is too damped to count as a plasmon. The lowest zero that is sharp, or has little loss, is the plasmon at 16.70 eV.", "Up to 8 eV, the mean ε₂ of the transitions between bands has a local peak of 58 at 0.7 eV. For light polarised across c, the ε₂ of the transitions between bands is already over 1 at 0.3 eV, the lowest energy that is looked at, so no onset is given. A clear window, in which it stays under 1 just above the plasmon, is looked for only where the plasmon lies under 5 eV.", "At 633 nm, depending on the polarisation, it reflects 51% across c and 46% along c, a contrast of 5 points.", "The absorption of a small sphere of it in water has no strong, clear peak between 0.5 and 5 eV, but rises to 53 μm² per μm³ by 5 eV. The sphere's plasmon needs ε₁ near −3.5 and a small ε₂.", "From 4.11 eV to 5.28 eV, ε₁ is negative for one polarisation and positive for another, and that is the widest of several such stretches. But to count as hyperbolic it has to be larger in size than ε₂ in both, and no such range is 0.05 eV wide. Within that stretch it comes nearest at 4.68 eV, where ε is −3.1 + 11i across c and 1.7 + 8.3i along c."]}, "run_times": {"this_property": ["r²SCAN single point with independent-particle optics (4 atoms, 800 k-points, 400-point k-mesh for the optics, 89 bands, k·p interpolation between the k-points): 21 s on 4 vCPUs (AMD EPYC 9R45)."]}}